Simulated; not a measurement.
{"material": "Al₀.₄₃₇₅Ga₀.₅₆₂₅N/Al₀.₅₆₂₅Ga₀.₄₃₇₅N on GaN(0001)", "family": "junctions of wurtzite nitrides and oxides", "design": {"substrate": "GaN", "face": "0001", "first": "Al0.4375Ga0.5625N", "second": "Al0.5625Ga0.4375N"}, "junction": "Al₀.₄₃₇₅Ga₀.₅₆₂₅N/Al₀.₅₆₂₅Ga₀.₄₃₇₅N on GaN(0001)", "substrate": "GaN", "face": "0001", "method": "VASP. Each layer is strained to the substrate's lattice and relaxed in r²SCAN+rVV10. Its band edges are HSE06's, plus the shift that spin–orbit coupling gives the valence edge in r²SCAN. A superlattice of the two, relaxed in r²SCAN, lines them up. An alloy's conduction edge is the centre of its lowest unfolded valley.", "check_against_measurements": {"summary": "Against ten measured wurtzite junctions, all with GaN or ZnO as one side, changes in the barrier for holes were worse than predicting none. That comes from ScAlN on GaN, which missed a second-hand value (Jin et al., 2020, as quoted by Lonergan et al., 2026) by 0.79 eV. Our DFT code gives the same barrier within 0.01, and the cause is unchecked. Scandium was left out of these rules after that was seen. The other nine missed by 0.07 on average, where their measured barriers average only 0.11 and none is over 0.25, so they miss the bar too. Of four barriers for electrons, two came out at about half the measured value, and one at over twice it. Larger barriers are unchecked, and the gaps weren't scored.", "properties": {"barrier for electrons": {"bar": "missed, with only four measured junctions against the six needed, which were 0.18 eV off on barriers that average 0.33", "least_change_taken_as_resolved": "0.35 eV"}, "barrier for holes": {"bar": "missed, with an error in a change of 0.25 eV, or 0.09 without one junction with scandium, where predicting no change has 0.17 and the bar is half of that", "least_change_taken_as_resolved": "0.35 eV"}}, "failed": {"barrier for holes, counting one junction with scandium, which was then left out of the family": "an error in a change of 0.25 eV, against a bar of 0.09 and 0.17 for predicting no change"}}, "limits": "The atoms are at rest and the interfaces abrupt. Each layer is taken as coherent and uniform, whether or not it could be grown so. This method's gaps are mostly too small, by up to about 0.3 eV in cubic III–V compounds, 0.5 in cubic II–VI ones and 0.9 in ZnO, so it can close a narrow gap that is really open. On this polar face the layers' polarisation gives them fields. The barriers are the steps at the interfaces, without those. An alloy's small cell can split its top valence bands without any strain, which lifts its valence edge. The small cell also mixes the valleys, so the conduction edge can lie 0.3 eV above the cell's lowest level, and is then uncertain by about 0.1. The line-up is the mean over two cuts of the alloy's cell, of which the first is shown.", "definition": "A barrier is the step in energy that a carrier meets in passing from the first layer into the second, as the mean of the superlattice's two interfaces. For electrons it is the second layer's conduction edge less the first's, and for holes the first layer's valence edge less the second's.", "barriers_eV": {"HSE06": {"electrons": 0.166, "holes": 0.048}, "HSE06 with spin–orbit coupling": {"electrons": 0.166, "holes": 0.048}}, "alignment_as_calculated": "of type I, with both carriers in the first layer, though its smaller barrier is near enough to zero for the method's error to change the type", "fields_along_0001_in_the_superlattices_layers_MV_per_cm": [-1.2, 0.4], "first_layer": {"material": "Al0.4375Ga0.5625N", "cell": "one special quasirandom structure of 32 atoms", "unstrained_a_by_Vegards_law_A": 3.147, "mean_strain_in_plane_percent": 1.11, "strain_along_growth_axis_percent": -0.41, "mean_tensile_stress_in_plane_GPa": 5.3, "mean_bond_lengths_A": {"Al–N": 1.905, "Ga–N": 1.956}, "band_gap_eV": {"HSE06": 4.002, "HSE06 with spin–orbit coupling": 4.003}, "HSE06_valleys_above_conduction_edge_eV": {"Γ": [0.0], "U": [1.68, 1.68, 1.68], "M": [2.38, 2.34, 2.36], "K": [2.34]}, "r2SCAN_splitting_of_top_two_valence_bands_by_strain_and_the_cells_low_symmetry_eV": 0.102, "structure_before_relaxing": {"cell_A": [[6.364, 0.0, 0.0], [-3.182, 5.511, 0.0], [0.0, 0.0, 10.111]], "symbols": ["Al", "N", "Al", "N", "Ga", "N", "Ga", "N", "Al", "N", "Al", "N", "Ga", "N", "Ga", "N", "Ga", "N", "Ga", "N", "Al", "N", "Ga", "N", "Ga", "N", "Al", "N", "Ga", "N", "Al", "N"], "positions_A": [[0.0, 1.837, 1.264], [0.0, 1.837, 3.16], [1.591, 0.919, 3.792], [1.591, 0.919, 0.632], [0.0, 1.837, 6.319], [0.0, 1.837, 8.215], [1.591, 0.919, 8.847], [1.591, 0.919, 5.687], [-1.591, 4.593, 1.264], [-1.591, 4.593, 3.16], [0.0, 3.674, 3.792], [0.0, 3.674, 0.632], [-1.591, 4.593, 6.319], [-1.591, 4.593, 8.215], [0.0, 3.674, 8.847], [0.0, 3.674, 5.687], [3.182, 1.837, 1.264], [3.182, 1.837, 3.16], [4.773, 0.919, 3.792], [4.773, 0.919, 0.632], [3.182, 1.837, 6.319], [3.182, 1.837, 8.215], [4.773, 0.919, 8.847], [4.773, 0.919, 5.687], [1.591, 4.593, 1.264], [1.591, 4.593, 3.16], [3.182, 3.674, 3.792], [3.182, 3.674, 0.632], [1.591, 4.593, 6.319], [1.591, 4.593, 8.215], [3.182, 3.674, 8.847], [3.182, 3.674, 5.687]]}, "structure_after_relaxing": {"cell_A": [[6.364, 0.0, 0.0], [-3.182, 5.511, 0.0], [0.0, 0.0, 10.137]], "symbols": ["Al", "N", "Al", "N", "Ga", "N", "Ga", "N", "Al", "N", "Al", "N", "Ga", "N", "Ga", "N", "Ga", "N", "Ga", "N", "Al", "N", "Ga", "N", "Ga", "N", "Al", "N", "Ga", "N", "Al", "N"], "positions_A": [[0.004, 1.837, 1.272], [0.036, 1.854, 3.171], [1.59, 0.916, 3.771], [1.558, 0.897, 0.693], [0.008, 1.84, 6.3], [0.004, 1.841, 8.246], [1.594, 0.918, 8.867], [1.627, 0.935, 5.672], [-1.596, 4.592, 1.271], [-1.597, 4.593, 3.182], [-0.005, 3.673, 3.758], [-0.037, 3.655, 0.704], [-1.592, 4.592, 6.301], [-1.624, 4.574, 8.258], [-0.006, 3.675, 8.879], [-0.002, 3.676, 5.651], [3.18, 1.845, 1.264], [3.147, 1.861, 3.213], [4.774, 0.922, 3.787], [4.807, 0.941, 0.676], [3.174, 1.842, 6.308], [3.175, 1.878, 8.216], [4.767, 0.924, 8.853], [4.738, 0.937, 5.739], [1.601, 4.588, 1.263], [1.597, 4.553, 3.218], [3.188, 3.675, 3.786], [3.222, 3.694, 0.616], [1.592, 4.583, 6.311], [1.621, 4.569, 8.273], [3.185, 3.67, 8.855], [3.184, 3.634, 5.678]]}}, "second_layer": {"material": "Al0.5625Ga0.4375N", "cell": "one special quasirandom structure of 32 atoms", "unstrained_a_by_Vegards_law_A": 3.137, "mean_strain_in_plane_percent": 1.43, "strain_along_growth_axis_percent": -0.57, "mean_tensile_stress_in_plane_GPa": 6.7, "mean_bond_lengths_A": {"Al–N": 1.907, "Ga–N": 1.958}, "band_gap_eV": {"HSE06": 4.216, "HSE06 with spin–orbit coupling": 4.217}, "HSE06_valleys_above_conduction_edge_eV": {"Γ": [0.0], "U": [1.55, 1.55, 1.56], "K": [2.13], "M": [2.16, 2.17, 2.17]}, "r2SCAN_splitting_of_top_two_valence_bands_by_strain_and_the_cells_low_symmetry_eV": 0.149, "structure_before_relaxing": {"cell_A": [[6.364, 0.0, 0.0], [-3.182, 5.511, 0.0], [0.0, 0.0, 10.038]], "symbols": ["Al", "N", "Al", "N", "Ga", "N", "Al", "N", "Ga", "N", "Al", "N", "Al", "N", "Ga", "N", "Al", "N", "Ga", "N", "Al", "N", "Ga", "N", "Ga", "N", "Al", "N", "Al", "N", "Ga", "N"], "positions_A": [[0.0, 1.837, 1.255], [0.0, 1.837, 3.137], [1.591, 0.919, 3.764], [1.591, 0.919, 0.627], [0.0, 1.837, 6.274], [0.0, 1.837, 8.156], [1.591, 0.919, 8.783], [1.591, 0.919, 5.646], [-1.591, 4.593, 1.255], [-1.591, 4.593, 3.137], [0.0, 3.674, 3.764], [0.0, 3.674, 0.627], [-1.591, 4.593, 6.274], [-1.591, 4.593, 8.156], [0.0, 3.674, 8.783], [0.0, 3.674, 5.646], [3.182, 1.837, 1.255], [3.182, 1.837, 3.137], [4.773, 0.919, 3.764], [4.773, 0.919, 0.627], [3.182, 1.837, 6.274], [3.182, 1.837, 8.156], [4.773, 0.919, 8.783], [4.773, 0.919, 5.646], [1.591, 4.593, 1.255], [1.591, 4.593, 3.137], [3.182, 3.674, 3.764], [3.182, 3.674, 0.627], [1.591, 4.593, 6.274], [1.591, 4.593, 8.156], [3.182, 3.674, 8.783], [3.182, 3.674, 5.646]]}, "structure_after_relaxing": {"cell_A": [[6.364, 0.0, 0.0], [-3.182, 5.511, 0.0], [0.0, 0.0, 10.066]], "symbols": ["Al", "N", "Al", "N", "Ga", "N", "Al", "N", "Ga", "N", "Al", "N", "Al", "N", "Ga", "N", "Al", "N", "Ga", "N", "Al", "N", "Ga", "N", "Ga", "N", "Al", "N", "Al", "N", "Ga", "N"], "positions_A": [[0.008, 1.834, 1.248], [0.039, 1.856, 3.154], [1.594, 0.922, 3.758], [1.594, 0.955, 0.634], [0.009, 1.836, 6.264], [0.036, 1.815, 8.214], [1.596, 0.917, 8.791], [1.628, 0.901, 5.65], [-1.592, 4.598, 1.264], [-1.593, 4.593, 3.229], [-0.002, 3.669, 3.766], [-0.003, 3.639, 0.668], [-1.591, 4.597, 6.245], [-1.592, 4.638, 8.152], [-0.004, 3.68, 8.779], [-0.002, 3.709, 5.663], [3.175, 1.836, 1.251], [3.143, 1.86, 3.15], [4.77, 0.926, 3.756], [4.771, 0.957, 0.694], [3.175, 1.838, 6.261], [3.143, 1.815, 8.158], [4.765, 0.919, 8.789], [4.739, 0.904, 5.709], [1.593, 4.589, 1.264], [1.594, 4.55, 3.217], [3.184, 3.667, 3.775], [3.185, 3.636, 0.659], [1.592, 4.587, 6.244], [1.59, 4.594, 8.14], [3.184, 3.674, 8.77], [3.185, 3.669, 5.682]]}}, "superlattice_before_relaxing": {"cell_A": [[6.364, 0.0, 0.0], [-3.182, 5.511, 0.0], [0.0, 0.0, 30.304]], "symbols": ["Al", "N", "Al", "N", "Ga", "N", "Ga", "N", "Al", "N", "Al", "N", "Ga", "N", "Ga", "N", "Ga", "N", "Ga", "N", "Al", "N", "Ga", "N", "Ga", "N", "Al", "N", "Ga", "N", "Al", "N", "Al", "N", "Al", "N", "Al", "N", "Al", "N", "Ga", "N", "Ga", "N", "Ga", "N", "Al", "N", "Al", "N", "Al", "N", "Ga", "N", "Al", "N", "Ga", "N", "Al", "N", "Al", "N", "Ga", "N", "Al", "N", "Ga", "N", "Al", "N", "Ga", "N", "Ga", "N", "Al", "N", "Al", "N", "Ga", "N", "Al", "N", "Al", "N", "Ga", "N", "Al", "N", "Al", "N", "Ga", "N", "Ga", "N", "Al", "N"], "positions_A": [[0.004, 1.837, 1.272], [0.036, 1.854, 3.171], [1.59, 0.916, 3.771], [1.558, 0.897, 0.693], [0.008, 1.84, 6.3], [0.004, 1.841, 8.246], [1.594, 0.918, 8.867], [1.627, 0.935, 5.672], [-1.596, 4.592, 1.271], [-1.597, 4.593, 3.182], [-0.005, 3.673, 3.758], [-0.037, 3.655, 0.704], [-1.592, 4.592, 6.301], [-1.624, 4.574, 8.258], [-0.006, 3.675, 8.879], [-0.002, 3.676, 5.651], [3.18, 1.845, 1.264], [3.147, 1.861, 3.213], [4.774, 0.922, 3.787], [4.807, 0.941, 0.676], [3.174, 1.842, 6.308], [3.175, 1.878, 8.216], [4.767, 0.924, 8.853], [4.738, 0.937, 5.739], [1.601, 4.588, 1.263], [1.597, 4.553, 3.218], [3.188, 3.675, 3.786], [3.222, 3.694, 0.616], [1.592, 4.583, 6.311], [1.621, 4.569, 8.273], [3.185, 3.67, 8.855], [3.184, 3.634, 5.678], [0.004, 1.837, 11.409], [0.036, 1.854, 13.307], [1.59, 0.916, 13.907], [1.558, 0.897, 10.829], [-1.596, 4.592, 11.408], [-1.597, 4.593, 13.318], [-0.005, 3.673, 13.894], [-0.037, 3.655, 10.84], [3.18, 1.845, 11.401], [3.147, 1.861, 13.349], [4.774, 0.922, 13.923], [4.807, 0.941, 10.812], [1.601, 4.588, 11.399], [1.597, 4.553, 13.354], [3.188, 3.675, 13.922], [3.222, 3.694, 10.752], [0.008, 1.834, 16.452], [0.039, 1.856, 18.359], [1.594, 0.922, 18.962], [1.594, 0.955, 15.839], [0.009, 1.836, 21.469], [0.036, 1.815, 23.419], [1.596, 0.917, 23.996], [1.628, 0.901, 20.855], [-1.592, 4.598, 16.469], [-1.593, 4.593, 18.433], [-0.002, 3.669, 18.971], [-0.003, 3.639, 15.872], [-1.591, 4.597, 21.45], [-1.592, 4.638, 23.356], [-0.004, 3.68, 23.984], [-0.002, 3.709, 20.868], [3.175, 1.836, 16.455], [3.143, 1.86, 18.355], [4.77, 0.926, 18.961], [4.771, 0.957, 15.899], [3.175, 1.838, 21.466], [3.143, 1.815, 23.363], [4.765, 0.919, 23.994], [4.739, 0.904, 20.914], [1.593, 4.589, 16.469], [1.594, 4.55, 18.422], [3.184, 3.667, 18.98], [3.185, 3.636, 15.863], [1.592, 4.587, 21.449], [1.59, 4.594, 23.344], [3.184, 3.674, 23.974], [3.185, 3.669, 20.886], [0.008, 1.834, 26.519], [0.039, 1.856, 28.426], [1.594, 0.922, 29.029], [1.594, 0.955, 25.906], [-1.592, 4.598, 26.535], [-1.593, 4.593, 28.5], [-0.002, 3.669, 29.037], [-0.003, 3.639, 25.939], [3.175, 1.836, 26.522], [3.143, 1.86, 28.422], [4.77, 0.926, 29.027], [4.771, 0.957, 25.966], [1.593, 4.589, 26.535], [1.594, 4.55, 28.489], [3.184, 3.667, 29.046], [3.185, 3.636, 25.93]]}, "superlattice_after_relaxing": {"cell_A": [[6.364, 0.0, 0.0], [-3.182, 5.511, 0.0], [0.0, 0.0, 30.304]], "symbols": ["Al", "N", "Al", "N", "Ga", "N", "Ga", "N", "Al", "N", "Al", "N", "Ga", "N", "Ga", "N", "Ga", "N", "Ga", "N", "Al", "N", "Ga", "N", "Ga", "N", "Al", "N", "Ga", "N", "Al", "N", "Al", "N", "Al", "N", "Al", "N", "Al", "N", "Ga", "N", "Ga", "N", "Ga", "N", "Al", "N", "Al", "N", "Al", "N", "Ga", "N", "Al", "N", "Ga", "N", "Al", "N", "Al", "N", "Ga", "N", "Al", "N", "Ga", "N", "Al", "N", "Ga", "N", "Ga", "N", "Al", "N", "Al", "N", "Ga", "N", "Al", "N", "Al", "N", "Ga", "N", "Al", "N", "Al", "N", "Ga", "N", "Ga", "N", "Al", "N"], "positions_A": [[0.01, 1.839, 1.262], [0.04, 1.856, 3.165], [1.59, 0.914, 3.769], [1.552, 0.897, 0.646], [0.008, 1.84, 6.3], [0.004, 1.841, 8.252], [1.595, 0.918, 8.872], [1.627, 0.935, 5.673], [-1.592, 4.593, 1.252], [-1.593, 4.594, 3.171], [-0.005, 3.673, 3.757], [-0.04, 3.648, 0.654], [-1.593, 4.592, 6.301], [-1.625, 4.574, 8.263], [-0.006, 3.677, 8.883], [-0.003, 3.676, 5.652], [3.171, 1.839, 1.259], [3.145, 1.858, 3.21], [4.775, 0.921, 3.778], [4.808, 0.94, 0.69], [3.175, 1.843, 6.306], [3.176, 1.88, 8.221], [4.768, 0.924, 8.86], [4.738, 0.937, 5.737], [1.591, 4.581, 1.255], [1.594, 4.55, 3.213], [3.189, 3.674, 3.774], [3.22, 3.69, 0.632], [1.594, 4.582, 6.309], [1.623, 4.569, 8.279], [3.186, 3.671, 8.863], [3.185, 3.634, 5.673], [0.006, 1.839, 11.419], [0.038, 1.857, 13.319], [1.587, 0.919, 13.929], [1.559, 0.898, 10.841], [-1.594, 4.593, 11.421], [-1.593, 4.595, 13.337], [-0.005, 3.67, 13.917], [-0.036, 3.657, 10.851], [3.181, 1.845, 11.417], [3.149, 1.86, 13.373], [4.781, 0.927, 13.947], [4.808, 0.942, 10.826], [1.6, 4.59, 11.414], [1.596, 4.556, 13.378], [3.191, 3.677, 13.935], [3.223, 3.695, 10.767], [0.01, 1.842, 16.451], [0.039, 1.862, 18.355], [1.595, 0.922, 18.95], [1.589, 0.956, 15.836], [0.009, 1.835, 21.464], [0.035, 1.815, 23.417], [1.596, 0.918, 23.994], [1.628, 0.901, 20.846], [-1.59, 4.592, 16.449], [-1.592, 4.591, 18.418], [-0.002, 3.672, 18.968], [-0.005, 3.632, 15.815], [-1.592, 4.598, 21.448], [-1.593, 4.639, 23.355], [-0.004, 3.681, 23.984], [-0.002, 3.711, 20.865], [3.173, 1.842, 16.444], [3.142, 1.863, 18.345], [4.77, 0.926, 18.95], [4.776, 0.96, 15.909], [3.174, 1.838, 21.46], [3.143, 1.815, 23.359], [4.764, 0.92, 23.999], [4.738, 0.903, 20.907], [1.591, 4.581, 16.447], [1.592, 4.548, 18.406], [3.184, 3.668, 18.972], [3.188, 3.636, 15.823], [1.592, 4.589, 21.449], [1.591, 4.595, 23.345], [3.183, 3.672, 23.977], [3.184, 3.67, 20.88], [0.009, 1.834, 26.522], [0.041, 1.857, 28.426], [1.586, 0.92, 29.046], [1.594, 0.956, 25.904], [-1.591, 4.6, 26.538], [-1.59, 4.595, 28.503], [-0.006, 3.664, 29.053], [-0.003, 3.638, 25.939], [3.172, 1.833, 26.533], [3.14, 1.854, 28.438], [4.776, 0.927, 29.041], [4.77, 0.958, 25.972], [1.589, 4.589, 26.544], [1.588, 4.55, 28.501], [3.186, 3.669, 29.046], [3.184, 3.634, 25.938]]}, "run_times": ["r²SCAN+rVV10 relaxation of a strained layer in VASP, 2 runs (32 atoms): 1,131 to 1,260 s each on 16 vCPUs (AMD EPYC, Intel Xeon).", "r²SCAN and HSE06 levels of a strained layer in VASP, 2 runs (32 atoms): 1,163 to 2,213 s each on 16 vCPUs (AMD EPYC, Intel Xeon).", "r²SCAN levels of a strained layer, without and with spin–orbit coupling, in VASP, 2 runs (32 atoms): 656 to 733 s each on 16 vCPUs (AMD EPYC, Intel Xeon).", "r²SCAN relaxation of the superlattice in VASP, 2 runs (96 atoms): 1,533 to 6,220 s each on 60 vCPUs (AMD EPYC)."]}